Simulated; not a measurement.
{"formula": "YIn", "space_group": "Pm-3m", "property": "surface energy and work function", "of": {"face": "(1 0 0)", "terminations": ["Y, with In at 1.88 Å beneath it as cut", "In, with Y at 1.88 Å beneath it as cut"]}, "method": {"name": "r²SCAN on a slab", "program": "dft", "known_error": "In our r²SCAN tests, work functions were 0.2 eV too low on average and up to 0.7 (37 faces of 16 crystals), and five elements' mean surface energies within 21% of measurement; compounds' are untested."}, "notes": ["The surface stress is rough: in our test on one face of a metal, it went from 0.8 to 1.9 N/m with the mesh and the thickness.", "The cut breaks 28.4 Y–In (3.25 Å) and 7.1 Y–Y (3.75 Å) bonds per nm², for the two new faces together.", "The slab's two sides differ, so its energy and stress are their means, and any pair of numbers is in the order of the terminations.", "The slab is bare and stoichiometric. A learned potential (PET-OMat) chose its cut and starting positions, from which r²SCAN relaxed it, with its middle held. A reconstruction may have been missed, and no other thickness was tried.", "The remaining notes are on the crystal's structure and ground state.", "A real form can lie above another if it is made at high pressure or temperature. DFT can also misrank two forms, as r²SCAN puts rutile above anatase, and hcp Co above bcc."], "structure": {"cell": {"a": 3.754}, "sites": [["Y", "1a", 0, 0, 0], ["In", "1b", 0.5, 0.5, 0.5]], "relaxed_in": "r²SCAN", "starting_structure": "a measured one from the Crystallography Open Database", "slab": {"atoms": 8, "thickness_A": 15.0, "surface_cell": {"a": 3.75, "b": 3.75, "gamma": 90.0}}}, "values": {"mean_surface_energy_J_per_m2": 1.23, "work_function_eV": [3.36, 3.96], "mean_tensile_surface_stress_averaged_over_directions_N_per_m": 0.8, "outer_atoms_move_out_from_slab_middle_A": [{"Y": -0.08}, {"In": -0.12}]}, "ground_state": {"method": "r²SCAN", "program": "dft", "energy_above_hull_meV_per_atom": 17, "magnetic_order": "none"}, "notes_on_the_results": {"notes": ["The remaining notes are on the crystal's structure and ground state.", "The crystal lies 17 meV per atom above another structure of this formula, one built by analogy with a form of YAl, in space group Cmcm."]}, "run_times": {"this_property": ["The learned potential PET-OMat, first guess at the structure, which DFT may not use (2 atoms): 10 s on 4 vCPUs (AMD EPYC).", "The learned potential PET-OMat, screening and relaxations of candidate slabs, 3 runs (at most 112 atoms): from 21 s (1 face) to 52 s (8 faces) on 16 vCPUs (AMD EPYC), summing to 1.9 min.", "r²SCAN relaxation in a fixed cell, 3 runs (cell with vacuum): from 12 s (14 atoms, 49 k-points, 4 steps) to 44 s (28 atoms, 28 k-points, 5 steps) on 16 vCPUs (AMD EPYC), summing to 69 s.", "r²SCAN relaxation in a fixed cell (8 atoms, 100 k-points, cell with vacuum, 3 steps): 20 s on 4 vCPUs (AMD EPYC).", "r²SCAN single point, 2 runs (cell with vacuum): 17 s (12 atoms, 165 k-points) and 46 s (28 atoms, 66 k-points) on 16 vCPUs (AMD EPYC).", "r²SCAN single point, 6 runs: from 10 s (2 atoms, 4,050 k-points) to 49 s (4 atoms, 1,980 k-points) on 4 vCPUs (AMD EPYC), summing to 2.8 min.", "Together these used 79 vCPU-minutes.", "These runs were for 4 cuts of its faces together."]}}